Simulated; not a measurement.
{"formula": "Gd2MgSe4", "space_group": "Fd-3m", "property": "Mössbauer parameters", "of": {"nucleus": "155Gd"}, "method": {"name": "r²SCAN+rVV10", "program": "dft", "known_error": "In our tests its isomer shifts missed 17 measured ones by 0.02 mm/s on average, of a range of 0.7."}, "notes": ["The parameters are for atoms at rest. Velocities are for the γ ray of 86.5 keV. The coupling is eQVzz, for the ground level's tabulated quadrupole moment Q of +1270 mb (Stone, IAEA, INDC(NDS)-0833, 2021).", "The isomer shift is against a source in SmPd₃, from the density at the nucleus by a straight line that is fitted to the measured shifts of 17 sites. Thirteen of those sites are in closely related silicides, and none is in an oxide. In our tests on three metals, Vzz was 0.4 to 1.6 times the measured one.", "Spin–orbit coupling is left out, which can move the gradients at and beside Gd. In our tests it moved some heavy elements' by next to nothing, and Bi's in Bi₂Se₃ by over half.", "The gradients are those of the magnetic state, whose order, uneven filling of the orbitals or slight distortion can give a site a gradient or an asymmetry that the structure's symmetry forbids.", "The remaining notes are on the crystal's structure and ground state.", "The gap in r²SCAN+rVV10 is typically 20 to 30% too narrow, by our tests.", "r²SCAN+rVV10 can choose the wrong magnetic order, or give one to a crystal that really has none."], "caution": "The crystal's structure or ground state is in some doubt; see the notes after the results.", "structure": {"origin_choice": 2, "cell": {"a": 11.672}, "sites": [["Gd", "16c", 0, 0, 0], ["Mg", "8b", 0.375, 0.375, 0.375], ["Se", "32e", 0.2465, 0.2465, 0.2465]], "relaxed_in": "r²SCAN+rVV10", "starting_structure": "a guess, made by putting other elements into another crystal's structure, and relaxing or resizing it with learned potentials"}, "values": {"sites": {"Gd": {"isomer_shift_mm_per_s": 0.5, "quadrupole_coupling_mm_per_s": 0.87, "Vzz_1e21_V_per_m2": 1.98, "asymmetry": 0.01, "Vzz_axis": "along ⟨111⟩"}}}, "ground_state": {"method": "r²SCAN+rVV10", "program": "dft", "energy_above_hull_meV_per_atom": 41, "magnetic_order": "antiferromagnetic", "kind_of_order_is_decided_in_this_method": false}, "notes_on_the_results": {"notes": ["No hyperfine field is given, since in our tests at Eu and Gd its contact part was 3 to 8 times the whole measured field.", "The remaining notes are on the crystal's structure and ground state.", "Learned potentials relaxed some other structures of this formula and put them higher, and DFT didn't calculate them, so one may still be lower.", "The magnetic order is undecided, since the lowest states are too close to rank with confidence.", "The gap depends on the order: in r²SCAN+rVV10 and on the same k-points, another state, with a net moment of 7.0 μB per formula unit, has a gap that is 0.17 eV narrower."]}, "run_times": {"this_property": ["r²SCAN+rVV10 single point with electric field gradients (14 atoms, 5×5×5 k-mesh, spin-polarised): 73 s on 16 vCPUs (Intel Xeon)."]}}